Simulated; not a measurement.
{"formula": "RbPaN2", "space_group": "R-3m", "property": "relaxed structure and formation energy", "method": {"name": "r²SCAN", "program": "dft", "known_error": "On compounds of Pa to Cm in our tests, with or without rVV10, it missed over 50 measured formation enthalpies by 0.07 to 0.08 eV per atom and 147 volumes by 2.2% on average. Its competing phases and elements may have used any of our builds. Put on one zero, their energies agreed within 0.13 meV per atom in nine of ten, but about one magnetic run in fifty ended in another state."}, "notes": ["A learned potential took the relaxation's first steps, and DFT finished it. No distortion of lower symmetry was looked for, except any that an order of spins or orbitals brings, so the crystal may be unstable against one.", "The values with spin–orbit coupling rest on a further run, with no atom moved. All the others leave it out. With Pa to Cm we haven't tested the coupling's effect on the formation energy against measurement, and it can differ much between functionals and between programs.", "The hull is built from a list of measured and predicted phases of these elements, in the same method. Most of those were relaxed by a learned potential and then loosely by DFT, which in a few left the potential's cell as it was.", "In our tests the cohesive energies of Th to Cm missed by up to 1 eV per atom.", "The formation energy is relative to bcc Rb, tetragonal Pa and N₂ molecules.", "Our list of phases has no other structure of this formula, so none was compared.", "Few compounds of Pa have been made, so a missing competing phase is likelier than usual.", "Protactinium has no stable isotope, so this crystal is radioactive.", "The gap in r²SCAN is typically 20 to 30% too narrow, by our tests.", "With spin–orbit coupling a gap in r²SCAN is usually too narrow, so it needn't be nearer the real one than the gap without."], "values": {"formation_energy_eV_per_atom": -1.359, "energy_above_hull_meV_per_atom": 0, "cohesive_energy_eV_per_atom": 5.53, "band_gap_eV": 2.01, "gap_is_direct": false, "least_direct_gap_eV": 2.51, "density_g_per_cm3": 7.56, "volume_Å3_per_atom": 18.92, "magnetic_order": "none", "formation_energy_with_spin_orbit_eV_per_atom": -1.382, "band_gap_with_spin_orbit_eV": 1.69, "least_direct_gap_with_spin_orbit_eV": 2.17, "dimensions_of_bonding": 3, "is_polar": false, "nearest_neighbours_Å": {"Pa–N": 2.32, "Rb–N": 3.13}, "neighbours": {"Rb": "6 N at 3.13 Å", "Pa": "6 N at 2.32 Å and 6 Pa at 3.61 Å [PaN₆ octahedron, angles 78 to 102°]", "N": "3 Pa at 2.32 Å and 3 Rb at 3.13 Å"}, "shortest_distances_of_other_pairs_Å": {"Rb–Rb": 3.61, "Rb–Pa": 3.95}, "lowest_mixture_of_other_formulas": [{"formula": "Pa7N12", "space_group": "R-3", "share_of_atoms": 0.679, "formation_energy_eV_per_atom": -1.9, "structure_is_by_analogy": true}, {"formula": "Rb", "share_of_atoms": 0.214}, {"formula": "RbN2", "space_group": "Cmcm", "share_of_atoms": 0.107, "formation_energy_eV_per_atom": -0.19, "structure_is_from": "Alexandria"}], "energy_above_that_mixture_meV_per_atom": -50}, "structure": {"cell": {"a": 3.608, "c": 20.133}, "sites": [["Rb", "3a", 0, 0, 0], ["Pa", "3b", 0, 0, 0.5], ["N", "6c", 0, 0, 0.2176]], "relaxed_in": "r²SCAN", "before_relaxation": {"source": "a calculated one from the Alexandria database", "space_group": "R-3m", "cell": {"a": 3.624, "c": 20.229}, "sites": [["Rb", "3a", 0, 0, 0], ["Pa", "3b", 0, 0, 0.5], ["N", "6c", 0, 0, 0.2172]]}}, "notes_on_the_results": {"notes": ["Through its 6 N, Pa shares edges with 6 Pa. That count leaves out Rb.", "The relaxed crystal is itself among the listed phases, one from Alexandria.", "No moments survive from a start with parallel spins.", "The band gap is indirect, from the zone-boundary point k = (0, 0.5, 1) to the zone-boundary point k = (0, 0, 1.5). The least direct gap lies at the zone-boundary point k = (0, 0.5, 1). Here k is in the reciprocal axes of the conventional cell."]}, "run_times": {"relaxation_and_ground_state": ["The learned potential PET-MAD, first guess at the structure, which DFT may not use (4 atoms): 16 s on 4 vCPUs (AMD EPYC).", "r²SCAN single point, 3 runs (4 atoms): from 4 s (100 k-points) to 7 s (196 k-points, spin-polarised) on 4 vCPUs (AMD EPYC), summing to 16 s.", "r²SCAN relaxation (4 atoms, 196 k-points, 6 steps): 8 s on 4 vCPUs (Intel Xeon).", "r²SCAN single point with band energies, 2 runs (4 atoms, 196 k-points): 6 s (bands at 95 k-points) and 6 s (bands at 21 k-points) on 4 vCPUs (AMD EPYC).", "r²SCAN+SOC single point with band energies, 2 runs (4 atoms, 100 k-points): 6 s (bands at 10 k-points) and 8 s (with a search for the band edges over many further k-points) on 4 vCPUs (AMD EPYC).", "Together these used 4.4 vCPU-minutes."]}}